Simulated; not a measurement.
{"formula": "Cd2GeO4", "space_group": "Pnma", "property": "relaxed structure and ground state", "method": {"name": "r²SCANh", "program": "dft", "in_general": "The crystal is relaxed with density functional theory in a plane-wave PAW code, using r²SCANh, a hybrid of r²SCAN with a tenth of exact exchange, with spin. DFT starts from a learned potential's guess (PET-MAD or PET-OMat) where that lies near the starting structure, and from the starting structure too where the guess goes far. A few collinear magnetic orders are tried wherever a moment survives, and the relaxation keeps the starting symmetry unless such an order lowers it. All this is at 0 K, for perfectly ordered crystals, without zero-point energy, spin–orbit coupling, a Hubbard U or long-range dispersion forces. Here r²SCAN relaxes each crystal first and searches its magnetic orders. r²SCANh then relaxes it again on a coarser k-mesh, and its energy is corrected to the usual mesh by the change that r²SCAN shows between the two. That leaves an error of about 2 meV per atom in an insulator, and up to 20 in a metal. Where both functionals give a crystal no moments and a gap of over 0.15 eV, and r²SCAN shows that the coarser mesh displaces its structure, that is corrected in the same way."}, "values": {"volume_Å3_per_atom": 13.64, "density_g_per_cm3": 6.28, "formation_energy_eV_per_atom": -1.574, "band_gap_eV": 2.63, "least_direct_gap_eV": 2.63, "magnetic_order": "none"}, "structure": {"cell": {"a": 11.156, "b": 6.58, "c": 5.204}, "sites": [["Cd", "4a", 0, 0, 0], ["Cd", "4c", 0.2198, 0.25, 0.4884], ["Ge", "4c", 0.4018, 0.25, 0.9331], ["O", "4c", 0.047, 0.25, 0.7103], ["O", "4c", 0.404, 0.25, 0.2665], ["O", "8d", 0.1649, 0.5392, 0.2806]], "relaxed_in": "r²SCANh", "starting_structure": "a measured one from the Crystallography Open Database", "before_relaxation": {"space_group": "Pnma", "cell": {"a": 11.12, "b": 6.57, "c": 5.19}, "sites": [["Cd", "4a", 0, 0, 0], ["Cd", "4c", 0.221, 0.25, 0.478], ["Ge", "4c", 0.4, 0.25, 0.93], ["O", "4c", 0.041, 0.25, 0.706], ["O", "4c", 0.4, 0.25, 0.254], ["O", "8d", 0.164, 0.528, 0.276]]}}, "measured": ["Measured at an unlisted temperature: a = 11.120 Å, b = 6.570 Å and c = 5.190 Å (Kristallografiya 17, 217, 1972; COD 1525661). The relaxed volume is 0.8% larger. In the measured cell, the relaxed fractional coordinates put every atom within 0.08 Å of its measured place."], "notes_on_the_results": {"notes": ["Relaxed Cd₂GeO₄: space group Pnma, 28 atoms in the primitive cell, 13.64 Å³ per atom, 6.28 g/cm³", "Neighbours: Cd1 has 6 O (2 at 2.29, 2 at 2.31 and 2 at 2.36 Å) [CdO₆ octahedron, angles 72 to 108°]. Cd2 has 6 O at 2.25 to 2.43 Å [CdO₆ octahedron, angles 70 to 114°]. Ge has 4 O (1 at 1.74, 2 at 1.76 and 1 at 1.78 Å) [GeO₄ tetrahedron, angles 101 to 117°]. O1 has 1 Ge at 1.78 Å and 3 Cd (1 at 2.25 and 2 at 2.29 Å). O2 has 1 Ge at 1.74 Å and 3 Cd (2 at 2.31 and 1 at 2.36 Å). O3 has 1 Ge at 1.76 Å and 3 Cd (1 at 2.27, 1 at 2.36 and 1 at 2.43 Å). The shortest Cd–Ge distance is 3.00 Å and Cd–Cd 3.29 Å.", "Formation energy: −1.574 eV per atom, from hcp Cd (space group P6_3/mmc), Ge (space group Fd-3m) and O₂ molecules.", "Magnetism: no moments.", "r²SCAN had relaxed the crystal to 13.75 Å³ per atom.", "Band gap (r²SCANh): 2.63 eV, direct, at Γ. On this structure r²SCAN's gap is 1.79 eV, and direct."]}, "run_times": {"this_calculation": ["The learned potential PET-MAD, first guess at the structure, which DFT may not use (28 atoms): 11 s on 4 vCPUs (AMD EPYC).", "r²SCAN single point, 2 runs (28 atoms): 14 s (18 k-points) and 21 s (24 k-points, spin-polarised) on 4 vCPUs.", "r²SCAN single point, 2 runs (28 atoms, 108 k-points): 9 to 12 s each on 16 vCPUs.", "r²SCAN relaxation (28 atoms, 24 k-points, 5 steps): 7 s on 16 vCPUs (AMD EPYC).", "r²SCANh relaxation (28 atoms, 18 k-points, 4 steps): 86 s on 16 vCPUs (Intel Xeon).", "r²SCAN single point with band energies (28 atoms, 24 k-points, bands at 54 k-points): 20 s on 16 vCPUs (Intel Xeon).", "r²SCAN single point with band energies (28 atoms, 24 k-points, bands at 4 k-points): 20 s on 4 vCPUs (Intel Xeon).", "r²SCANh single point with band energies (28 atoms, 30 k-points, bands at 2 k-points): 38 s on 16 vCPUs (AMD EPYC).", "Together these used 50 vCPU-minutes."]}}